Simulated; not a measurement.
{"material": "perovskite SrTiO₃ with 2 Na for Sr and 2 Ta for Ti in 8 formula units, with its cations in a quasi-random order, stress-free", "wanted": "its permittivity, soft modes and gap, as a capacitor's dielectric", "series": ["perovskite SrTiO₃ with 2 M for Sr and 2 Ta for Ti in 8 formula units, with its cations in a quasi-random order, stress-free: M changes", "perovskite SrTiO₃ with n times 1 Na for Sr and 1 Ta for Ti, with its cations in a quasi-random order, stress-free: the share changes", "perovskite SrTiO₃ with 2 Na for Sr and 2 M for Ti in 8 formula units, with its cations in a quasi-random order, stress-free: M changes", "perovskite SrTiO₃ with 2 Na for Sr in 8 formula units, made neutral, with its cations in a quasi-random order, stress-free: what makes it neutral changes", "perovskite ATiO₃ with 2 Na for A and 2 Ta for Ti in 8 formula units, with its cations in a quasi-random order, stress-free: A changes"], "method": "Plane-wave PAW DFT in VASP 6.6.1 (a patched build, r10), at 0 K and without spin, in a neutral periodic cell, Sr₆Na₂Ti₆Ta₂O₂₄. It has a cutoff of 600 eV, mostly the GW potentials, a correction for Pulay stress, and 8 k-points, moved a quarter of a step off Γ. Its cations' order is the one in that cell whose pair correlations are nearest to a random alloy's. The learned potential PET-MAD searched for distortions from 34 shaken starts, and PBEsol relaxed its lowest 3 minima and went on from the lowest. As the cell repeats, its added Na and Ta atoms form endless rows of sites under 4 Å apart. Each functional relaxed the atoms and the lattice itself, and went on downhill wherever a vibration at Γ was unstable, alone or with a strain, whose stiffness was taken from the learned potential. So only distortions with this cell's period were tried. Force constants are by central differences: along all 117 directions in PBEsol, and along the soft and polar ones (26 in r²SCAN+rVV10 and 22 in the LDA) in the others, with PBEsol's between the rest. Optical permittivities and Born charges are by perturbation theory, which VASP doesn't have for meta-GGAs. So each permittivity that is labelled r²SCAN+rVV10 has that functional's structure and forces, but PBEsol's optical part and Born charges on that structure. For fields of 1 MV/cm, the atoms are relaxed at fixed strain under the field's forces on their zero-field Born charges, with the symmetry that the field leaves. Gaps are on a finer mesh through Γ. A hybrid's is for the r²SCAN+rVV10 structure, as PBEsol's gap there plus the hybrid's change from it on a coarse mesh. The dielectric-dependent hybrid is PBE0 with its share of exact exchange set to 1 over PBEsol's mean optical permittivity there. In r²SCAN+rVV10 the force on an atom of Na has a numerical ripple as it crosses the real-space grid. That was measured by sliding the whole crystal rigidly, at one k-point, and taken off the force constants, though some of it remains in the structure and in the values in a field. ", "definitions": "Permittivities are relative and at fixed strain, for one domain with classical ions at 0 K, and have no part from moving walls, hopping defects or carriers. a, b and c are the conventional axes of the ideal perovskite structure, as this cell deforms them. Where it shears them, values along a, b and c are along the three perpendicular directions that lie nearest to them. A mean is a third of the trace. A numerical range is for every force constant being 0.1 eV/Å² stiffer or softer, and a permittivity is given as over a value where a direction that carries a dipole is too flat to resolve. The permittivity between two fields is the change in electric displacement over the change in field, each applied to the relaxed cell. An axis's soft mode is the lowest transverse vibration that gives at least a tenth of the ions' permittivity along it, or else the one that gives most. Where several give about a tenth, a slight change in the forces can change which that is. A negative frequency is an imaginary one. A polar distortion is one that allows a polarisation which the ions on their ideal sites wouldn't, and may be only a dopant's off-centring. Shifts are from the nearest ideal sites, less the anions' mean shift. Their polarisation has no part from the electrons, and includes that of the atoms that move around a dopant or vacancy, which isn't ferroelectricity. Space groups hold within 0.012 Å, and coordinations are Hoppe's effective ones. A cell's framework is the bonds of the cations on Ti's sites, up to 1.3 times each one's mean length. The cell counts as its phase while it keeps most of the ideal framework's bonds, gains few others, and keeps roughly its shape, so it may be tilted, distorted, or rebuilt around a dopant.", "known_errors": ["Against measurements, where the first method is judged by marks that were set beforehand. In these checks alone, a cell with any polar distortion counts as having a 1/ε of 0, since none of the measured crystals is ferroelectric.", "1/ε of titanates and KTaO₃ at room temperature, in r²SCAN+rVV10, PBEsol and the LDA: 5 values are off by a mean 46%, 61% and 32%, or with signs −43%, −61% and −12% (mark 20%). That misses. Scored again afterwards, with each polar cell's own permittivity: 5 values are off by a mean 36%, 42% and 32%, or with signs −33%, −41% and −12%.", "1/ε of rutile, titanates and BaZrO₃ under 50 K, in r²SCAN+rVV10, PBEsol and the LDA: 6 values are off by a mean 32%, 49% and 31%, or with signs −27%, −49% and −2.7% (mark 20%). That misses.", "1/ε between undoped oxides or their axes, in r²SCAN+rVV10, PBEsol and the LDA: 20 changes are off by 23%, 24% and 26% of their mean size (mark 50%); the sign is right in 20, 20 and 20 of 20 (mark 80%). That passes. Scored again afterwards, with each polar cell's own permittivity: 20 changes are off by 24%, 26% and 26% of their mean size; the sign is right in 20, 19 and 20 of 20.", "1/ε with doping or alloying, in rutile, perovskites and MgO, where Al in rutile has only a sign, in r²SCAN+rVV10, PBEsol and the LDA: 7 changes are off by 132%, 122% and 136% of their mean size (mark 50%); the sign is right in 8, 5 and 7 of 10 (mark 80%). That misses. Scored again afterwards, with each polar cell's own permittivity: 7 changes are off by 62%, 72% and 63% of their mean size; the sign is right in 8, 6 and 7 of 10.", "Whether a crystal, alloy or strained film is ferroelectric when cold, in r²SCAN+rVV10, PBEsol and the LDA: it's right in 17, 15 and 17 of 19 (mark 80%). That passes.", "SrTiO₃'s permittivity between ±1 MV/cm at room temperature, from a fit that is probably extrapolated, and which of two directions in rutile a field lowers more, in r²SCAN+rVV10, PBEsol and the LDA: 1 value is off by 39%, 54% and 17%, or with signs 39%, 54% and 17% (mark 30%); the sign is right in 1, 1 and 1 of 1 (mark 100%). That misses.", "Undoped oxides' soft modes at room temperature, in r²SCAN+rVV10, PBEsol and the LDA: 11 values are off by a mean 17%, 27% and 15%, or with signs −14%, −27% and −9% (mark 15%). That misses.", "Undoped oxides' lattice constants at room temperature, in r²SCAN+rVV10, PBEsol and the LDA: 12 values are off by a mean 0.2%, 0.3% and 1.2%, or with signs −0.2%, −0.3% and −1.2% (mark 0.5%). That passes.", "Undoped oxides' optical permittivity, which for the first method is PBEsol's on its structure, in r²SCAN+rVV10, PBEsol and the LDA: 7 values are off by a mean 15%, 16% and 15%, or with signs 15%, 16% and 15% (mark 10%). That misses.", "Undoped oxides' gaps, mostly optical ones, in HSE06, the dielectric-dependent hybrid, r²SCAN+rVV10, PBEsol and the LDA: 18 values are off by a mean 8%, 6%, 29%, 42% and 40%, or with signs −2.6%, 3.0%, −29%, −42% and −40% (mark 10%); 11 changes are off by 38%, 20%, 38%, 48% and 43% of their mean size (mark 50%); the sign is right in 10, 11, 10, 9 and 10 of 11 (mark 80%). That passes.", "Undoped SrTiO₃ is slightly ferroelectric here in r²SCAN+rVV10 and PBEsol, but not in the LDA, so a change that undoes this can raise its permittivity. The real crystal isn't polar even when cold, because of its ions' quantum motion, which is left out here.", "A ferroelectric cell's permittivity is that of one frozen domain. So a dopant or strain that makes it more polar can lower it here, and yet raise it at room temperature, by bringing the Curie point nearer. No such permittivity has a check against measurements.", "A finer k-mesh moved a soft mode's force constant by up to 0.1 eV/Å² in rutile, anatase and SrTiO₃, which is about 3% of a permittivity of 100, and 30% of one of 1,000. Equivalent axes can differ by as much. Four cases were repeated whole on finer meshes, which moved their gaps by under 1%.", "In the first 63 repeats in Quantum ESPRESSO, with other potentials, PBEsol's 1/ε differed by a median 3%. Soft crystals differed more: KTaO₃'s permittivity was about 330 here and 2,500 there, and BaO's 109 and 75.", "A doped cell is one arrangement, and not an average over them. So the arrangement, and the cell's shape, can decide the sign of a change, and of a trend with the share.", "The learned potential slightly favours polar forms. Of the first 135 cells that were searched again from another seed, two ended lower, by 1 and 4 meV per formula unit. "], "doubts": ["Some of these results are doubtful; see the notes after them."], "static_permittivity_along_a_b_c": {"r²SCAN+rVV10": [76.7, 120, 120], "PBEsol": [75.9, 121, 121], "LDA": [95.6, 127, 127]}, "mean_static_permittivity": {"r²SCAN+rVV10": 106, "PBEsol": 106, "LDA": 117}, "principal_static_permittivities": {"r²SCAN+rVV10": [66.3, 91.5, 160], "PBEsol": [65.7, 91.8, 161], "LDA": [77.1, 102, 170]}, "optical_permittivity_along_a_b_c": {"PBEsol on the r²SCAN+rVV10 structure": [5.71, 5.81, 5.81], "PBEsol": [5.68, 5.79, 5.79], "LDA": [5.86, 5.9, 5.9]}, "along c (the most polarisable axis in PBEsol)": {"static_permittivity's_numerical_range": {"r²SCAN+rVV10": [109, "no upper bound"], "PBEsol": [109, "no upper bound"], "LDA": [114, "no upper bound"]}, "permittivity_between_fields_of_±1_MV_per_cm": {"r²SCAN+rVV10": 187, "PBEsol": 200, "LDA": 179}, "polarisation_gained_in_each_field_uC_per_cm2": {"r²SCAN+rVV10": [25.61, 7.37], "PBEsol": [27.36, 7.88], "LDA": [23.4, 8.04]}, "energy_stored_in_each_field_J_per_cm3": {"r²SCAN+rVV10": [12.15, 3.42], "PBEsol": [12.72, 3.6], "LDA": [12.1, 3.64]}}, "soft_mode_along_a_b_c_per_cm": {"r²SCAN+rVV10": [88, 87, 87], "PBEsol": [127, 137, 137], "LDA": [87, 83, 83]}, "its_share_of_the_ions'_permittivity": {"r²SCAN+rVV10": [0.2, 0.12, 0.12], "PBEsol": [0.13, 0.11, 0.11], "LDA": [0.21, 0.16, 0.16]}, "the_cell's_lowest_and_highest_optical_vibration_per_cm": {"PBEsol": [36, 887]}, "gap_eV": {"r²SCAN+rVV10": 2.54, "PBEsol": 2.16, "LDA": 2.1, "HSE06": 3.65, "dielectric-dependent hybrid": 3.7}, "dielectric-dependent_hybrid's_share_of_exact_exchange": 0.173, "space_group": {"r²SCAN+rVV10": "Cm, with a polar distortion", "PBEsol": "Cm, with a polar distortion", "LDA": "Cm, with a polar distortion"}, "a_b_c_A": {"r²SCAN+rVV10": [3.899, 3.91, 3.91], "PBEsol": [3.898, 3.907, 3.907], "LDA": [3.852, 3.872, 3.872]}, "angles_deg": {"r²SCAN+rVV10": [89.8, 89.9, 90.1], "PBEsol": [89.9, 89.9, 90.1], "LDA": [89.8, 90.0, 90.0]}, "volume_per_formula_unit_A3": {"r²SCAN+rVV10": 59.59, "PBEsol": 59.5, "LDA": 57.76}, "mean_polar_shift_of_Ti_along_a_b_c_A": {"r²SCAN+rVV10": [-0.086, 0.062, -0.062], "PBEsol": [-0.091, 0.065, -0.065], "LDA": [-0.066, 0.056, -0.056]}, "polarisation_of_the_ions'_shifts_by_formal_charges_uC_per_cm2": {"r²SCAN+rVV10": 14.1, "PBEsol": 15.1, "LDA": 12.1}, "mean_angle_at_the_anions_that_join_octahedra_deg": {"r²SCAN+rVV10": 167.4, "PBEsol": 167.0, "LDA": 166.5}, "what_explains_them_in_r²SCAN+rVV10": {"by_element": {"Na": {"mean_bond_A": 2.71, "shortest_bond_A": 2.453, "coordination": 10.3, "largest_shift_A": 0.16, "mean_PBEsol_born_charge_along_a_b_c_e": [1.13, 1.16, 1.16]}, "Sr": {"mean_bond_A": 2.701, "shortest_bond_A": 2.55, "coordination": 10.7, "largest_shift_A": 0.19, "mean_PBEsol_born_charge_along_a_b_c_e": [2.53, 2.52, 2.52]}, "Ti": {"mean_bond_A": 1.945, "shortest_bond_A": 1.845, "coordination": 5.7, "largest_shift_A": 0.16, "mean_PBEsol_born_charge_along_a_b_c_e": [6.7, 6.87, 6.87]}, "Ta": {"mean_bond_A": 1.974, "shortest_bond_A": 1.959, "coordination": 6.0, "largest_shift_A": 0.04, "mean_PBEsol_born_charge_along_a_b_c_e": [7.71, 8.04, 8.04]}, "O": {"largest_shift_A": 0.41, "mean_PBEsol_born_charge_along_a_b_c_e": [-3.04, -3.11, -3.11]}}, "framework's_bonds": {"ideal": 48, "lost": 0, "new": 0}, "valence_edge": {"over_the_mean_potential_at_the_oxygen_cores_eV": 122.32, "elements'_shares": {"O": 0.98}}, "conduction_edge": {"over_the_mean_potential_at_the_oxygen_cores_eV": 124.85, "elements'_shares": {"Ti": 0.8, "Ta": 0.12, "O": 0.06}}}, "changes": {"from": "perovskite SrTiO₃, stress-free", "1000 over the mean static permittivity": {"r²SCAN+rVV10": 7.9, "PBEsol": 6.3, "LDA": 7.1, "methods_agree_on_the_sign": "yes"}, "the permittivity between fields of ±1 MV/cm along the most polarisable axis": {"r²SCAN+rVV10": -52.0, "PBEsol": -67.0, "LDA": -16.0, "methods_agree_on_the_sign": "yes"}, "the gap, in eV": {"r²SCAN+rVV10": 0.16, "PBEsol": 0.04, "LDA": 0.12, "HSE06": 0.16, "dielectric-dependent hybrid": 0.28, "methods_agree_on_the_sign": "yes"}}, "r²SCAN+rVV10_structure": {"cell_A": [[7.797, -0.004, 0.004], [-0.004, 7.819, 0.01], [0.004, 0.01, 7.819]], "fractional_positions": {"Na": "0.9912 0.9937 0.0063; 0.4869 0.9894 0.0106", "Sr": "0.9975 0.9924 0.4878; 0.9975 0.5122 0.0076; 0.9960 0.5141 0.4859; 0.4976 0.9924 0.4869; 0.4976 0.5131 0.0076; 0.4985 0.5118 0.4882", "Ti": "0.2396 0.2530 0.2480; 0.2471 0.7611 0.2389; 0.2396 0.7520 0.7470; 0.7404 0.2524 0.2442; 0.7473 0.7614 0.2386; 0.7404 0.7558 0.7476", "Ta": "0.2504 0.2465 0.7535; 0.7496 0.2457 0.7543", "O": "0.2183 0.2544 0.0020; 0.0051 0.2495 0.2865; 0.2556 0.9999 0.2563; 0.2865 0.2478 0.5034; 0.0023 0.2824 0.7176; 0.2183 0.9980 0.7456; 0.2556 0.7437 0.0001; 0.0026 0.7507 0.2493; 0.2503 0.4976 0.2521; 0.2503 0.7479 0.5024; 0.0051 0.7135 0.7505; 0.2865 0.4966 0.7522; 0.7892 0.2531 0.0020; 0.5049 0.2529 0.2229; 0.7511 0.9998 0.2564; 0.7205 0.2469 0.5035; 0.5021 0.2113 0.7887; 0.7892 0.9980 0.7469; 0.7511 0.7436 0.0002; 0.5026 0.7459 0.2541; 0.7552 0.4973 0.2515; 0.7552 0.7485 0.5027; 0.5049 0.7771 0.7471; 0.7205 0.4965 0.7531"}}, "notes_on_the_results": {"doubts": ["In r²SCAN+rVV10, PBEsol and the LDA a vibration that carries a dipole is so soft that the static permittivity along c (the most polarisable axis in PBEsol) is uncertain by more than 20%.", "In PBEsol a field of 1 MV/cm seems to switch the cell to another polarisation or form, which may even lie slightly lower, so the permittivity between the fields includes that jump, and may not be reversible.", "In r²SCAN+rVV10 and the LDA a field of 1 MV/cm polarises it over 50% more than its static permittivity would, so it's probably driven into or near another form, and may not come back.", "In r²SCAN+rVV10, PBEsol and the LDA the cell is polar, so its permittivity may be a frozen ferroelectric's, and far from that at room temperature."]}, "run_times": ["a search with the learned potential PET-MAD, 3 runs (20 to 40 atoms): 101 to 260 s each on 16 vCPUs (AMD EPYC).", "PBEsol relaxation in VASP, 4 runs (40 atoms): 263 to 449 s each on 32 vCPUs (AMD EPYC, Intel Xeon).", "PBEsol forces on displaced atoms in VASP, 8 runs (40 atoms): 981 to 2,040 s each on 32 vCPUs (AMD EPYC, Intel Xeon).", "r²SCAN+rVV10 relaxation in VASP, 2 runs (40 atoms): 1,194 to 1,285 s each on 32 vCPUs (AMD EPYC).", "PBEsol permittivity and Born charges by perturbation theory in VASP, 2 runs (40 atoms): 1,476 to 1,595 s each on 32 vCPUs (AMD EPYC).", "r²SCAN+rVV10 forces on displaced atoms in VASP, 8 runs (40 atoms): 736 to 1,412 s each on 32 vCPUs (AMD EPYC).", "r²SCAN+rVV10 forces on a crystal that slides across the grid in VASP, 4 runs (20 to 40 atoms): 260 to 2,186 s each on 16 vCPUs (AMD EPYC).", "r²SCAN+rVV10 relaxation under constant forces in VASP, 9 runs (40 atoms): 746 to 1,811 s each on 32 vCPUs (AMD EPYC, Intel Xeon).", "r²SCAN+rVV10 levels on a fine mesh in VASP (40 atoms): 955 s on 32 vCPUs (AMD EPYC).", "PBEsol relaxation under constant forces in VASP, 2 runs (40 atoms): 560 to 1,030 s each on 32 vCPUs (AMD EPYC).", "PBEsol levels on a fine mesh in VASP, 2 runs (40 atoms): 586 to 754 s each on 32 vCPUs (AMD EPYC, Intel Xeon).", "LDA relaxation in VASP (40 atoms): 435 s on 32 vCPUs (AMD EPYC).", "LDA forces on displaced atoms in VASP, 3 runs (40 atoms): 199 to 1,080 s each on 32 vCPUs (AMD EPYC).", "LDA permittivity and Born charges by perturbation theory in VASP (40 atoms): 1,696 s on 32 vCPUs (AMD EPYC).", "LDA relaxation under constant forces in VASP, 2 runs (40 atoms): 689 to 1,003 s each on 32 vCPUs (AMD EPYC).", "LDA levels on a fine mesh in VASP (40 atoms): 844 s on 32 vCPUs (AMD EPYC).", "HSE06 single point in VASP, 3 runs (20 to 40 atoms): 371 to 3,296 s each on 32 vCPUs (AMD EPYC).", "dielectric-dependent hybrid single point in VASP (40 atoms): 1,698 s on 32 vCPUs (AMD EPYC).", "PBEsol relaxation in VASP, 5 runs (20 atoms): 74 to 316 s each on 16 vCPUs (AMD EPYC, Intel Xeon).", "PBEsol forces on displaced atoms in VASP, 4 runs (20 atoms): 404 to 1,289 s each on 16 vCPUs (AMD EPYC, Intel Xeon).", "r²SCAN+rVV10 relaxation in VASP, 3 runs (20 atoms): 293 to 1,237 s each on 16 vCPUs (AMD EPYC).", "PBEsol permittivity and Born charges by perturbation theory in VASP, 2 runs (20 atoms): 524 to 1,308 s each on 16 vCPUs (AMD EPYC).", "r²SCAN+rVV10 forces on displaced atoms in VASP, 6 runs (20 atoms): 590 to 849 s each on 16 vCPUs (AMD EPYC).", "LDA relaxation in VASP, 2 runs (20 atoms): 160 to 856 s each on 16 vCPUs (AMD EPYC).", "LDA forces on displaced atoms in VASP, 3 runs (20 atoms): 135 to 421 s each on 16 vCPUs (AMD EPYC).", "PBEsol levels on a fine mesh in VASP, 2 runs (20 atoms): 158 to 176 s each on 16 vCPUs (AMD EPYC)."]}